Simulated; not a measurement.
{"formula": "RhAuBi3", "space_group": "P2_1/c", "property": "Bader charges", "method": {"name": "r²SCAN+rVV10, with Bader's analysis of the density", "program": "our DFT code", "known_error": "In our tests on over 100 crystals, our DFT code's and VASP's mean charges of an element differed by 0.01 e in the median, and by about 0.3 e at most, in perchlorates, where our DFT code's match a calculation with all the electrons."}, "notes": ["Sites are numbered by element in the order of the structure's list, and are given only where an element's atoms differ by 0.05 e or more.", "A Bader charge is not an oxidation state: in a salt it's usually smaller, and in an alloy it also counts how the atoms share the space.", "Our own script averages the atoms' charges, and gives any maximum of the density on a bond between two like atoms of a non-metal or metalloid to those atoms.", "Electrons between the atoms, as in an electride, count as an atom's unless the density has a maximum there.", "The values leave out spin–orbit coupling."], "values": {"mean_charges_e": {"Rh": -0.56, "Au": -0.65, "Bi": 0.4}, "charges_of_unlike_sites_e": {"Bi1": 0.47, "Bi2": 0.41, "Bi3": 0.33}, "mean_basin_volumes_Å3": {"Rh": 20.1, "Au": 24.6, "Bi": 27.7}}, "structure": {"cell": {"a": 7.006, "b": 7.343, "c": 9.954, "beta": 92.86}, "sites": [["Rh", "4e", 0.0746, 0.2466, 0.4139], ["Au", "4e", 0.28, 0.748, 0.7479], ["Bi", "4e", 0.0747, 0.0959, 0.662], ["Bi", "4e", 0.2491, 0.5591, 0.495], ["Bi", "4e", 0.4076, 0.0793, 0.3668]], "relaxed_in": "r²SCAN+rVV10", "starting_structure": "a calculated one from the Alexandria database"}, "ground_state": {"method": "r²SCAN+rVV10", "program": "our DFT code", "energy_above_hull_meV_per_atom": 62, "magnetic_order": "none"}, "run_times": {"this_property": ["Our DFT code, r²SCAN+rVV10 single point with Bader charges (20 atoms, 200 k-points): 70 s on 16 vCPUs (Intel Xeon)."]}}